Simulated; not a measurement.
{"material": "amorphous Hf₀.₈Zr₀.₂O₁.₄₅N₀.₃₆ on Si", "family": "amorphous insulators on silicon, germanium and other cubic channels", "design": {"channel": "Si", "host": "Hf", "guest": "Zr", "share": 0.2, "nitrogen": 0.2}, "what": "one periodic stack of amorphous Hf₀.₈Zr₀.₂O₁.₄₅N₀.₃₆ and Si(001), with two interfaces", "formula": "Hf32Zr8N18O69Si88", "method": "A stack is periodic, with two abrupt interfaces on Si(001), and has no native oxide, interlayer, hydrogen or fixed charge. The insulator has just enough extra anions to take the electrons of the faces' cut bonds. The insulator was melted and quenched between the faces by the learned potential PET-MAD, with every mass set to 25 u, under restraints that keep the channel whole, its back bonds free of anions, the anions apart and the film unpolarised. Then r²SCAN relaxed it for up to about eight steps at one k-point, with the channel's inner planes held, and lined up the two sides by the potentials at their atoms. The insulator's edges are medians over 6 cells of the glass alone, which PET-MAD quenched and r²SCAN relaxed. They are from PBE0 with 1/ε∞ of exact exchange, in one snapshot of PET-MAD's zero-point and 300 K vibrations. The channel's edges are HSE06's at r²SCAN's lattice, with the valence edge raised as spin–orbit coupling raises r²SCAN's. The code is our DFT code, but for the channel's lattice and spin–orbit shift and the glass's ε∞, which are VASP's.", "check_against_measurements": {"summary": "This method failed its check, against internal photoemission from one group on 12 channels and photoemission from seven groups on silicon. Between channels, a change in the insulator's conduction edge over the channel's valence edge was 0.68 eV off (root mean square), where 0.5 was allowed and predicting no change gives 0.70. A change of insulator was 0.69 eV off for electrons, against 0.64, and 0.87 for holes, against 0.92. Without silica, both were about twice as far off as predicting no change. Against internal photoemission, the conduction edges of insulators other than silica lay 0.5 eV too low on silicon, on average, and 0.5 eV too high on germanium. Barriers for holes were 0.7 eV too high on average, and Al₂O₃'s and HfO₂'s on silicon 0.9 to 2.3 eV too high. Nine of the alloy channels weren't compared, SiGe among them. The channel's gap, which the barrier for electrons subtracts, is unchecked, as are the density, the permittivity and the bonds.", "properties": {}}, "caveats": ["The potential feels no long-range field, and it sets where the ions near the interface end up, and so the interface's dipole. Melting eight pairs again in r²SCAN moved their mean barriers by up to 0.7 eV, and the standard errors leave that out.", "A stack has a gap if r²SCAN gives it over 0.3 eV at its one k-point. The others are averaged in, and the mean is unsound if they are the majority.", "By our own rule, a cell is partly crystallised if its cations' strongest Bragg peak is over half a perfect crystal's. Glassy ones have 0.15 to 0.4 of it, and some lie between.", "The hybrid's gaps of these glasses can miss those of real films by about 2 eV either way. Silica's is 9.9 eV against a measured 8.9 (Afanas'ev and Stesmans, 2000)."], "against_photoemission": "This very pair wasn't compared. In the check's HfO₂ on Si, the insulator's conduction edge over the channel's valence edge is 0.65 eV below the median of 3 series of measurements (whose values span 0.1 eV), and the barrier for holes is 1.12 eV above the median of 6 series of measurements (whose values span 0.6 eV). In the check's Hf₀.₉Si₀.₁O₂ on Si, the insulator's conduction edge over the channel's valence edge is 0.25 eV below one group's measured value, and the barrier for holes is 0.63 eV above one group's measured value. Nitrogen moves the valence edge, and this design may miss by another amount.", "this_stack": {"electron_barrier_ev": 0.911, "hole_barrier_ev": 2.607, "r2scan_gap_at_one_k_point_ev": 0.969}, "mean_of_all_stacks": {"electron_barrier_ev": 0.826, "hole_barrier_ev": 2.692, "percent_with_a_gap": 100.0}, "partly_crystallised": false, "strongest_bragg_peak_of_the_cations": 0.266, "mean_atom_of_the_channel_faces": {"bonds_to_insulator_anions": 2.0, "bonds_to_insulator_cations": 0.062, "bonds_along_the_face": 0.0, "share_with_under_four_bonds": 0.0}, "largest_force_left_ev_angstrom": 0.045, "quench_ps": 13.8, "structure_from_learned_potential": {"lattice_angstrom": [[10.88, 0.0, 0.0], [0.0, 10.88, 0.0], [0.0, 0.0, 30.343]], "sites_fractional": [["Si", 1.0, 0.0039, 0.437], ["Si", 0.212, 0.207, 0.4516], ["Si", 0.0418, 0.5596, 0.4585], ["Si", 0.2463, 0.7587, 0.4393], ["Si", 0.4394, 0.9632, 0.4543], ["Si", 0.7271, 0.2629, 0.4525], ["Si", 0.5049, 0.4868, 0.4495], ["Si", 0.7987, 0.803, 0.4526], ["Si", 0.1218, 0.3831, 0.4143], ["Si", 0.3661, 0.1203, 0.4046], ["Si", 0.119, 0.8737, 0.3938], ["Si", 0.3809, 0.6212, 0.4049], ["Si", 0.6203, 0.374, 0.3988], ["Si", 0.8616, 0.1389, 0.4056], ["Si", 0.6202, 0.8799, 0.413], ["Si", 0.8811, 0.6341, 0.4083], ["Si", 0.9988, 0.2587, 0.3626], ["Si", 0.2509, 0.0011, 0.3559], ["Si", 0.9937, 0.7443, 0.3556], ["Si", 0.2495, 0.4959, 0.362], ["Si", 0.4946, 0.2444, 0.3584], ["Si", 0.7428, 0.0028, 0.3619], ["Si", 0.506, 0.7507, 0.3616], ["Si", 0.7536, 0.5042, 0.36], ["Si", 0.125, 0.125, 0.3137], ["Si", 0.375, 0.375, 0.3137], ["Si", 0.125, 0.625, 0.3137], ["Si", 0.375, 0.875, 0.3137], ["Si", 0.625, 0.125, 0.3137], ["Si", 0.875, 0.375, 0.3137], ["Si", 0.625, 0.625, 0.3137], ["Si", 0.875, 0.875, 0.3137], ["Si", 0.0, 0.0, 0.2689], ["Si", 0.25, 0.25, 0.2689], ["Si", 0.0, 0.5, 0.2689], ["Si", 0.25, 0.75, 0.2689], ["Si", 0.5, 0.0, 0.2689], ["Si", 0.75, 0.25, 0.2689], ["Si", 0.5, 0.5, 0.2689], ["Si", 0.75, 0.75, 0.2689], ["Si", 0.125, 0.375, 0.2241], ["Si", 0.375, 0.125, 0.2241], ["Si", 0.125, 0.875, 0.2241], ["Si", 0.375, 0.625, 0.2241], ["Si", 0.625, 0.375, 0.2241], ["Si", 0.875, 0.125, 0.2241], ["Si", 0.625, 0.875, 0.2241], ["Si", 0.875, 0.625, 0.2241], ["Si", 0.0, 0.25, 0.1793], ["Si", 0.25, 0.0, 0.1793], ["Si", 0.0, 0.75, 0.1793], ["Si", 0.25, 0.5, 0.1793], ["Si", 0.5, 0.25, 0.1793], ["Si", 0.75, 0.0, 0.1793], ["Si", 0.5, 0.75, 0.1793], ["Si", 0.75, 0.5, 0.1793], ["Si", 0.125, 0.125, 0.1345], ["Si", 0.375, 0.375, 0.1345], ["Si", 0.125, 0.625, 0.1345], ["Si", 0.375, 0.875, 0.1345], ["Si", 0.625, 0.125, 0.1345], ["Si", 0.875, 0.375, 0.1345], ["Si", 0.625, 0.625, 0.1345], ["Si", 0.875, 0.875, 0.1345], ["Si", 0.0044, 0.9941, 0.0886], ["Si", 0.2485, 0.2501, 0.0863], ["Si", 0.0058, 0.4973, 0.0883], ["Si", 0.2564, 0.7393, 0.0876], ["Si", 0.494, 0.0047, 0.0921], ["Si", 0.745, 0.2518, 0.0912], ["Si", 0.4992, 0.497, 0.0854], ["Si", 0.7563, 0.743, 0.0897], ["Si", 0.125, 0.3756, 0.0391], ["Si", 0.3698, 0.1153, 0.0422], ["Si", 0.1281, 0.8591, 0.0433], ["Si", 0.373, 0.6123, 0.036], ["Si", 0.6228, 0.3637, 0.0408], ["Si", 0.868, 0.1229, 0.0497], ["Si", 0.619, 0.872, 0.0535], ["Si", 0.8838, 0.6194, 0.0421], ["Si", 0.9733, 0.256, 0.0031], ["Si", 0.2728, 0.9585, 0.9981], ["Si", 0.0322, 0.7188, 0.993], ["Si", 0.2267, 0.5036, 0.9833], ["Si", 0.5226, 0.2039, 0.9972], ["Si", 0.7292, 0.0025, 0.0085], ["Si", 0.4951, 0.7702, 0.0031], ["Si", 0.7788, 0.4667, 0.0008], ["Hf", 0.782, 0.5419, 0.5004], ["O", 0.6253, 0.8663, 0.5778], ["Zr", 0.7754, 0.4178, 0.8983], ["O", 0.0607, 0.9738, 0.8828], ["O", 0.9696, 0.7566, 0.5856], ["O", 0.897, 0.7129, 0.7198], ["O", 0.7412, 0.2159, 0.7911], ["O", 0.2875, 0.1869, 0.8865], ["O", 0.6951, 0.7694, 0.7986], ["O", 0.4702, 0.2231, 0.9481], ["O", 0.6672, 0.2825, 0.8948], ["O", 0.4771, 0.1067, 0.5878], ["Hf", 0.4141, 0.7042, 0.7338], ["O", 0.2108, 0.3465, 0.8093], ["O", 0.7721, 0.7481, 0.5026], ["Hf", 0.9786, 0.998, 0.9412], ["Zr", 0.1049, 0.8985, 0.5981], ["Hf", 0.817, 0.6714, 0.8378], ["O", 0.524, 0.3348, 0.5698], ["Hf", 0.3152, 0.6795, 0.8404], ["N", 0.3153, 0.8726, 0.4698], ["O", 0.4575, 0.3025, 0.8464], ["O", 0.7963, 0.9243, 0.9688], ["O", 0.2724, 0.1043, 0.7422], ["O", 0.2162, 0.0681, 0.6539], ["Hf", 0.4747, 0.2369, 0.5175], ["O", 0.9782, 0.3267, 0.7487], ["Hf", 0.5755, 0.4114, 0.7098], ["O", 0.0035, 0.1365, 0.8138], ["O", 0.2797, 0.4273, 0.9403], ["O", 0.9061, 0.9064, 0.4645], ["N", 0.7408, 0.9775, 0.7157], ["Hf", 0.6038, 0.9113, 0.8389], ["Hf", 0.2259, 0.0161, 0.5137], ["O", 0.2097, 0.9838, 0.8182], ["O", 0.4758, 0.322, 0.6609], ["Hf", 0.8383, 0.3706, 0.6546], ["N", 0.9542, 0.2276, 0.6454], ["O", 0.7209, 0.0566, 0.6318], ["N", 0.275, 0.8592, 0.5696], ["Hf", 0.9579, 0.7191, 0.657], ["O", 0.7349, 0.5358, 0.9547], ["O", 0.0522, 0.3587, 0.5688], ["N", 0.1238, 0.6135, 0.9655], ["Hf", 0.5421, 0.4319, 0.8087], ["N", 0.9912, 0.7501, 0.8338], ["N", 0.97, 0.7905, 0.9465], ["Hf", 0.6365, 0.1372, 0.7404], ["N", 0.7483, 0.575, 0.5668], ["O", 0.3896, 0.8679, 0.9852], ["N", 0.5751, 0.7667, 0.7073], ["Hf", 0.0726, 0.6807, 0.8983], ["O", 0.8735, 0.3579, 0.9778], ["Hf", 0.2549, 0.0013, 0.8852], ["O", 0.6251, 0.1938, 0.4842], ["O", 0.4377, 0.3816, 0.48], ["Hf", 0.1706, 0.4824, 0.6643], ["O", 0.7943, 0.3663, 0.4827], ["Zr", 0.3216, 0.71, 0.6211], ["Zr", 0.7766, 0.7581, 0.5719], ["Hf", 0.148, 0.9428, 0.7011], ["O", 0.8835, 0.6021, 0.8959], ["O", 0.9789, 0.9418, 0.6546], ["O", 0.7121, 0.7876, 0.8828], ["O", 0.6874, 0.4539, 0.7625], ["Hf", 0.8732, 0.0805, 0.6768], ["O", 0.5118, 0.0921, 0.6829], ["Hf", 0.0312, 0.5332, 0.5731], ["O", 0.4682, 0.6147, 0.5989], ["O", 0.1806, 0.5464, 0.8704], ["N", 0.1453, 0.7854, 0.6574], ["O", 0.6539, 0.067, 0.8663], ["Hf", 0.5997, 0.2017, 0.6284], ["O", 0.0355, 0.1527, 0.9723], ["Hf", 0.7364, 0.801, 0.7362], ["O", 0.5146, 0.2781, 0.7545], ["Zr", 0.0444, 0.676, 0.7688], ["O", 0.2364, 0.3355, 0.7167], ["O", 0.6015, 0.7423, 0.9668], ["O", 0.4109, 0.522, 0.8488], ["O", 0.5478, 0.0094, 0.7825], ["O", 0.2043, 0.9863, 0.9512], ["O", 0.3123, 0.8677, 0.7297], ["Hf", 0.8226, 0.1421, 0.8494], ["O", 0.4339, 0.7903, 0.8021], ["Hf", 0.2875, 0.3806, 0.8749], ["O", 0.2267, 0.7873, 0.8836], ["O", 0.0279, 0.086, 0.7222], ["Hf", 0.5033, 0.1664, 0.8873], ["N", 0.4489, 0.5168, 0.7552], ["O", 0.227, 0.3144, 0.6365], ["O", 0.9025, 0.5579, 0.7929], ["Hf", 0.0968, 0.2146, 0.6041], ["O", 0.7753, 0.7818, 0.6414], ["N", 0.105, 0.0586, 0.5639], ["Zr", 0.6188, 0.9031, 0.6562], ["O", 0.4431, 0.8631, 0.634], ["O", 0.883, 0.3357, 0.851], ["Hf", 0.8447, 0.3797, 0.7866], ["Hf", 0.0141, 0.9383, 0.8183], ["O", 0.7288, 0.3256, 0.6061], ["O", 0.1971, 0.5713, 0.6014], ["Hf", 0.3634, 0.9711, 0.783], ["Hf", 0.4549, 0.9333, 0.5709], ["O", 0.4464, 0.0264, 0.5073], ["O", 0.6058, 0.5607, 0.4786], ["N", 0.9737, 0.5517, 0.5084], ["N", 0.7224, 0.2587, 0.6943], ["N", 0.9774, 0.5277, 0.643], ["Zr", 0.6003, 0.4899, 0.5982], ["O", 0.6894, 0.5081, 0.8474], ["O", 0.6314, 0.102, 0.9885], ["N", 0.1125, 0.0846, 0.4651], ["O", 0.2845, 0.1987, 0.5029], ["N", 0.4351, 0.9805, 0.8642], ["Hf", 0.1045, 0.2065, 0.766], ["Hf", 0.772, 0.7381, 0.9415], ["O", 0.6701, 0.4996, 0.6612], ["O", 0.1533, 0.6618, 0.4656], ["O", 0.8696, 0.1065, 0.91], ["O", 0.0628, 0.8629, 0.7569], ["N", 0.2307, 0.6504, 0.7836], ["Zr", 0.3315, 0.1964, 0.6823], ["Hf", 0.2598, 0.4695, 0.7633], ["O", 0.3207, 0.6058, 0.6812], ["O", 0.8321, 0.9689, 0.823], ["O", 0.1101, 0.5341, 0.7252]]}, "structure_after_r2scan": {"lattice_angstrom": [[10.88, 0.0, 0.0], [0.0, 10.88, 0.0], [0.0, 0.0, 30.343]], "sites_fractional": [["Si", 0.0012, 0.0052, 0.4368], ["Si", 0.213, 0.2081, 0.4504], ["Si", 0.0411, 0.5593, 0.4592], ["Si", 0.2456, 0.7591, 0.4399], ["Si", 0.4398, 0.9627, 0.4537], ["Si", 0.7301, 0.2649, 0.4513], ["Si", 0.5116, 0.4916, 0.4482], ["Si", 0.8005, 0.8036, 0.4535], ["Si", 0.1225, 0.3855, 0.4142], ["Si", 0.3674, 0.1212, 0.4043], ["Si", 0.1205, 0.8752, 0.3941], ["Si", 0.3812, 0.6231, 0.4057], ["Si", 0.6223, 0.3755, 0.3982], ["Si", 0.8638, 0.1407, 0.4056], ["Si", 0.6218, 0.8802, 0.4135], ["Si", 0.8827, 0.6371, 0.4084], ["Si", 0.0002, 0.2595, 0.3622], ["Si", 0.2517, 0.0017, 0.3555], ["Si", 0.996, 0.7464, 0.3555], ["Si", 0.2513, 0.4974, 0.3618], ["Si", 0.4958, 0.2453, 0.358], ["Si", 0.7443, 0.0038, 0.3619], ["Si", 0.5065, 0.7509, 0.3616], ["Si", 0.7556, 0.506, 0.3598], ["Si", 0.125, 0.125, 0.3137], ["Si", 0.375, 0.375, 0.3137], ["Si", 0.125, 0.625, 0.3137], ["Si", 0.375, 0.875, 0.3137], ["Si", 0.625, 0.125, 0.3137], ["Si", 0.875, 0.375, 0.3137], ["Si", 0.625, 0.625, 0.3137], ["Si", 0.875, 0.875, 0.3137], ["Si", 0.0, 0.0, 0.2689], ["Si", 0.25, 0.25, 0.2689], ["Si", 0.0, 0.5, 0.2689], ["Si", 0.25, 0.75, 0.2689], ["Si", 0.5, 0.0, 0.2689], ["Si", 0.75, 0.25, 0.2689], ["Si", 0.5, 0.5, 0.2689], ["Si", 0.75, 0.75, 0.2689], ["Si", 0.125, 0.375, 0.2241], ["Si", 0.375, 0.125, 0.2241], ["Si", 0.125, 0.875, 0.2241], ["Si", 0.375, 0.625, 0.2241], ["Si", 0.625, 0.375, 0.2241], ["Si", 0.875, 0.125, 0.2241], ["Si", 0.625, 0.875, 0.2241], ["Si", 0.875, 0.625, 0.2241], ["Si", 0.0, 0.25, 0.1793], ["Si", 0.25, 0.0, 0.1793], ["Si", 0.0, 0.75, 0.1793], ["Si", 0.25, 0.5, 0.1793], ["Si", 0.5, 0.25, 0.1793], ["Si", 0.75, 0.0, 0.1793], ["Si", 0.5, 0.75, 0.1793], ["Si", 0.75, 0.5, 0.1793], ["Si", 0.125, 0.125, 0.1345], ["Si", 0.375, 0.375, 0.1345], ["Si", 0.125, 0.625, 0.1345], ["Si", 0.375, 0.875, 0.1345], ["Si", 0.625, 0.125, 0.1345], ["Si", 0.875, 0.375, 0.1345], ["Si", 0.625, 0.625, 0.1345], ["Si", 0.875, 0.875, 0.1345], ["Si", 0.0037, 0.9966, 0.0887], ["Si", 0.2482, 0.2515, 0.0864], ["Si", 0.005, 0.4989, 0.0886], ["Si", 0.257, 0.7407, 0.0877], ["Si", 0.494, 0.0058, 0.092], ["Si", 0.7455, 0.2515, 0.0908], ["Si", 0.4995, 0.4983, 0.0856], ["Si", 0.7547, 0.7451, 0.09], ["Si", 0.1259, 0.3803, 0.0393], ["Si", 0.3722, 0.1207, 0.0416], ["Si", 0.1302, 0.8653, 0.0438], ["Si", 0.376, 0.6168, 0.0358], ["Si", 0.6245, 0.3672, 0.0406], ["Si", 0.8704, 0.1256, 0.0485], ["Si", 0.6216, 0.876, 0.0532], ["Si", 0.8843, 0.6254, 0.0422], ["Si", 0.9752, 0.2627, 0.0026], ["Si", 0.2766, 0.9636, 0.9986], ["Si", 0.0336, 0.7267, 0.9941], ["Si", 0.2283, 0.511, 0.9853], ["Si", 0.5258, 0.2099, 0.9968], ["Si", 0.7297, 0.0076, 0.0078], ["Si", 0.4975, 0.7761, 0.0028], ["Si", 0.7798, 0.4731, 0.0015], ["Hf", 0.7839, 0.5407, 0.5029], ["O", 0.6319, 0.868, 0.5788], ["Zr", 0.7861, 0.425, 0.901], ["O", 0.062, 0.9838, 0.8837], ["O", 0.9772, 0.7583, 0.5861], ["O", 0.9072, 0.7182, 0.7203], ["O", 0.7446, 0.2178, 0.7913], ["O", 0.2966, 0.1971, 0.8865], ["O", 0.704, 0.7758, 0.7982], ["O", 0.478, 0.2338, 0.9468], ["O", 0.6695, 0.298, 0.8905], ["O", 0.4907, 0.1084, 0.5846], ["Hf", 0.4234, 0.709, 0.7365], ["O", 0.2138, 0.3581, 0.8124], ["O", 0.7798, 0.7478, 0.5039], ["Hf", 0.9805, 0.0081, 0.9421], ["Zr", 0.1137, 0.8991, 0.5979], ["Hf", 0.8242, 0.6802, 0.8391], ["O", 0.5408, 0.3357, 0.5678], ["Hf", 0.3193, 0.6901, 0.8442], ["N", 0.3169, 0.8726, 0.4701], ["O", 0.4616, 0.3146, 0.8434], ["O", 0.7951, 0.9303, 0.9674], ["O", 0.2813, 0.1071, 0.7447], ["O", 0.2317, 0.0824, 0.6578], ["Hf", 0.482, 0.2394, 0.5163], ["O", 0.9879, 0.3331, 0.7493], ["Hf", 0.5845, 0.4101, 0.7123], ["O", 0.0056, 0.1456, 0.8141], ["O", 0.281, 0.434, 0.9422], ["O", 0.9081, 0.9079, 0.4643], ["N", 0.7489, 0.9812, 0.7152], ["Hf", 0.612, 0.9175, 0.8397], ["Hf", 0.2316, 0.023, 0.5136], ["O", 0.212, 0.9965, 0.8193], ["O", 0.4964, 0.3303, 0.6569], ["Hf", 0.8491, 0.3761, 0.6565], ["N", 0.9665, 0.2336, 0.6466], ["O", 0.7381, 0.0605, 0.6304], ["N", 0.283, 0.8569, 0.5699], ["Hf", 0.9663, 0.725, 0.6575], ["O", 0.7353, 0.5424, 0.9553], ["O", 0.0793, 0.3615, 0.5723], ["N", 0.1263, 0.6215, 0.9671], ["Hf", 0.5519, 0.4571, 0.8175], ["N", 0.9975, 0.7578, 0.8342], ["N", 0.9738, 0.8003, 0.9478], ["Hf", 0.6466, 0.1365, 0.7397], ["N", 0.7465, 0.5763, 0.5686], ["O", 0.392, 0.8729, 0.984], ["N", 0.5804, 0.773, 0.7078], ["Hf", 0.0764, 0.6899, 0.9011], ["O", 0.8745, 0.3651, 0.9768], ["Hf", 0.2574, 0.012, 0.8859], ["O", 0.6287, 0.1922, 0.4824], ["O", 0.4483, 0.388, 0.4808], ["Hf", 0.1805, 0.4887, 0.6661], ["O", 0.7946, 0.3669, 0.4831], ["Zr", 0.3312, 0.7177, 0.6233], ["Zr", 0.7815, 0.7581, 0.5734], ["Hf", 0.1613, 0.9518, 0.7022], ["O", 0.8911, 0.6104, 0.8974], ["O", 0.9921, 0.9482, 0.6552], ["O", 0.7179, 0.7963, 0.8832], ["O", 0.6865, 0.4451, 0.7678], ["Hf", 0.8847, 0.0852, 0.6769], ["O", 0.5311, 0.0874, 0.6774], ["Hf", 0.0462, 0.534, 0.5738], ["O", 0.4753, 0.6156, 0.6029], ["O", 0.1862, 0.5569, 0.8728], ["N", 0.1567, 0.7928, 0.6577], ["O", 0.6557, 0.0756, 0.8667], ["Hf", 0.6128, 0.2021, 0.6253], ["O", 0.0405, 0.1661, 0.9698], ["Hf", 0.7446, 0.8047, 0.7356], ["O", 0.4986, 0.2563, 0.7388], ["Zr", 0.0512, 0.6827, 0.7703], ["O", 0.2414, 0.3388, 0.7205], ["O", 0.5999, 0.7477, 0.9649], ["O", 0.4197, 0.5378, 0.8569], ["O", 0.555, 0.012, 0.7823], ["O", 0.2081, 0.9955, 0.9518], ["O", 0.3216, 0.8711, 0.7321], ["Hf", 0.8252, 0.1496, 0.8503], ["O", 0.4417, 0.7934, 0.8045], ["Hf", 0.2917, 0.3932, 0.8771], ["O", 0.2289, 0.7997, 0.8852], ["O", 0.0376, 0.0917, 0.7234], ["Hf", 0.5057, 0.1778, 0.8857], ["N", 0.4579, 0.5178, 0.7598], ["O", 0.2464, 0.3233, 0.6405], ["O", 0.903, 0.5635, 0.7929], ["Hf", 0.1169, 0.2162, 0.6091], ["O", 0.7857, 0.7862, 0.6426], ["N", 0.1215, 0.0641, 0.5667], ["Zr", 0.6238, 0.9131, 0.6565], ["O", 0.4505, 0.8707, 0.6335], ["O", 0.8887, 0.3443, 0.8516], ["Hf", 0.8538, 0.3815, 0.7874], ["Hf", 0.0189, 0.9464, 0.819], ["O", 0.7421, 0.3293, 0.6078], ["O", 0.2085, 0.5768, 0.6036], ["Hf", 0.3701, 0.9767, 0.7859], ["Hf", 0.4636, 0.9342, 0.5694], ["O", 0.4486, 0.0276, 0.5063], ["O", 0.6166, 0.5681, 0.475], ["N", 0.9772, 0.5478, 0.5101], ["N", 0.7374, 0.2634, 0.6971], ["N", 0.9885, 0.533, 0.6432], ["Zr", 0.6029, 0.488, 0.6022], ["O", 0.6974, 0.5284, 0.8524], ["O", 0.6316, 0.1053, 0.9871], ["N", 0.1148, 0.0852, 0.4652], ["O", 0.2893, 0.2034, 0.5009], ["N", 0.4372, 0.989, 0.8625], ["Hf", 0.1137, 0.2118, 0.767], ["Hf", 0.7735, 0.7454, 0.9426], ["O", 0.6816, 0.5015, 0.6653], ["O", 0.1512, 0.6633, 0.4662], ["O", 0.8699, 0.1163, 0.9111], ["O", 0.0716, 0.8689, 0.7578], ["N", 0.2382, 0.6552, 0.7866], ["Zr", 0.3531, 0.2095, 0.6869], ["Hf", 0.2669, 0.4757, 0.7656], ["O", 0.3312, 0.6101, 0.6846], ["O", 0.8359, 0.9761, 0.824], ["O", 0.1186, 0.5425, 0.7263]]}, "definitions": "The barrier for holes is the channel's valence edge less the insulator's, and that for electrons is the insulator's conduction edge less the channel's. By our own rule, the glass's valence edge passes over one filled level for every 20 anions, which in oxides usually puts it 0.2 to 0.7 eV under the highest, and with nitrogen can put it further. Its conduction edge passes over up to as many empty levels that are spread over fewer than ten atoms.", "run_times": ["r²SCAN and HSE06 on the channel's crystal in our DFT code (8 atoms): 26 s on 16 vCPUs (Intel Xeon).", "melt, quench and vibrations of the glass with PET-MAD, 6 runs (99 atoms): 2,174 to 2,354 s each on 4 vCPUs (AMD EPYC).", "r²SCAN relaxation of the glass in our DFT code, 6 runs (99 atoms): 204 to 895 s each on 16 vCPUs (AMD EPYC, Intel Xeon).", "levels of the glass in our DFT code, once with HSE06 and twice with dielectric-dependent PBE0, 6 runs (99 atoms): 381 to 1,133 s each on 16 vCPUs (AMD EPYC, Intel Xeon).", "melt and quench of the insulator on the channel with PET-MAD, 10 runs (215 atoms): 589 to 1,355 s each on 16 vCPUs (AMD EPYC, Intel Xeon).", "r²SCAN relaxation of the stack in our DFT code, 10 runs (215 atoms): 275 to 471 s each on 16 vCPUs (Intel Xeon)."]}